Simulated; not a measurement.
{"formula": "C12H28B10Si2", "space_group": "C2/m", "property": "electric field gradients and quadrupole couplings", "method": {"name": "r²SCAN+rVV10", "program": "dft", "known_error": "In our tests on 74 crystals, 83 quadrupole couplings of various elements lay typically 10% from the measured ones, and within 25% four times in five, though small ones can be far off."}, "notes": ["The gradients are for atoms at rest. Vzz is the tensor's principal value of largest size. A coupling is the size of eQVzz/h, for the isotope's tabulated quadrupole moment Q (Stone, IAEA, INDC(NDS)-0833, 2021). A site's number counts its element's sites in the structure's order.", "Our tests had no ²H. Where water or a CH₃, NH₃ or NH₄ group turns, a measured coupling is an average, and can be far smaller.", "The remaining notes are on the crystal's structure and ground state.", "In a crystal of molecules, the gap in r²SCAN+rVV10 was typically 35 to 45% narrower than by G₀W₀ in our tests."], "structure": {"cell": {"a": 21.671, "b": 7.438, "c": 6.706, "beta": 107.86}, "sites": [["Si", "4i", 0.2075, 0, 0.2692], ["B", "4i", 0.457, 0, 0.2432], ["B", "8j", 0.0301, 0.3802, 0.3371], ["B", "8j", 0.0381, 0.3063, 0.5965], ["C", "4i", 0.1784, 0, 0.5034], ["C", "4i", 0.297, 0, 0.3541], ["C", "4i", 0.3557, 0, 0.3991], ["C", "4i", 0.4247, 0, 0.4481], ["C", "8j", 0.1784, 0.205, 0.1081], ["H", "4i", 0.1253, 0, 0.4504], ["H", "4i", 0.4219, 0, 0.0695], ["H", "8j", 0.0565, 0.3007, 0.2341], ["H", "8j", 0.0697, 0.1781, 0.6646], ["H", "8j", 0.1254, 0.2023, 0.0514], ["H", "8j", 0.1927, 0.3287, 0.1983], ["H", "8j", 0.1954, 0.2112, 0.9711], ["H", "8j", 0.1941, 0.1196, 0.6]], "relaxed_in": "r²SCAN+rVV10", "starting_structure": "a measured one from the Crystallography Open Database"}, "values": {"sites": {"Si": {"Vzz_1e21_V_per_m2": 3.82, "asymmetry": 0.0}, "B1": {"Vzz_1e21_V_per_m2": -1.64, "asymmetry": 0.55, "Vzz_axis": "towards a neighbouring H", "isotope": "11B", "quadrupole_coupling_size_MHz": 1.61, "highest_NQR_line_MHz": 0.847}, "B2": {"Vzz_1e21_V_per_m2": -1.58, "asymmetry": 0.57, "Vzz_axis": "towards a neighbouring H", "isotope": "11B", "quadrupole_coupling_size_MHz": 1.55, "highest_NQR_line_MHz": 0.816}, "B3": {"Vzz_1e21_V_per_m2": -1.6, "asymmetry": 0.57, "Vzz_axis": "towards a neighbouring H", "isotope": "11B", "quadrupole_coupling_size_MHz": 1.57, "highest_NQR_line_MHz": 0.827}, "C1": {"Vzz_1e21_V_per_m2": -0.91, "asymmetry": 0.28}, "C2": {"Vzz_1e21_V_per_m2": -3.54, "asymmetry": 0.0}, "C3": {"Vzz_1e21_V_per_m2": -2.03, "asymmetry": 0.01}, "C4": {"Vzz_1e21_V_per_m2": -0.23, "asymmetry": 0.05}, "C5": {"Vzz_1e21_V_per_m2": -0.94, "asymmetry": 0.16}, "H1": {"Vzz_1e21_V_per_m2": 2.85, "asymmetry": 0.02, "isotope": "2H", "quadrupole_coupling_size_MHz": 0.197, "highest_NQR_line_MHz": 0.149}, "H2": {"Vzz_1e21_V_per_m2": 2.05, "asymmetry": 0.02, "isotope": "2H", "quadrupole_coupling_size_MHz": 0.142, "highest_NQR_line_MHz": 0.107}, "H3": {"Vzz_1e21_V_per_m2": 2.07, "asymmetry": 0.03, "isotope": "2H", "quadrupole_coupling_size_MHz": 0.143, "highest_NQR_line_MHz": 0.108}, "H4": {"Vzz_1e21_V_per_m2": 2.05, "asymmetry": 0.02, "isotope": "2H", "quadrupole_coupling_size_MHz": 0.142, "highest_NQR_line_MHz": 0.107}, "H5": {"Vzz_1e21_V_per_m2": 2.87, "asymmetry": 0.02, "isotope": "2H", "quadrupole_coupling_size_MHz": 0.198, "highest_NQR_line_MHz": 0.15}, "H6": {"Vzz_1e21_V_per_m2": 2.87, "asymmetry": 0.03, "isotope": "2H", "quadrupole_coupling_size_MHz": 0.198, "highest_NQR_line_MHz": 0.15}, "H7": {"Vzz_1e21_V_per_m2": 2.87, "asymmetry": 0.03, "isotope": "2H", "quadrupole_coupling_size_MHz": 0.198, "highest_NQR_line_MHz": 0.15}, "H8": {"Vzz_1e21_V_per_m2": 2.86, "asymmetry": 0.02, "isotope": "2H", "quadrupole_coupling_size_MHz": 0.198, "highest_NQR_line_MHz": 0.149}}}, "ground_state": {"method": "r²SCAN+rVV10", "program": "dft", "energy_above_hull_meV_per_atom": 144, "magnetic_order": "none"}, "notes_on_the_results": {"notes": ["By Löwdin's projections, B1's p orbital along the axis of Vzz holds 0.99 electrons, and the two across it 0.66 each on average; B2's p orbital along the axis of Vzz holds 0.99 electrons, and the two across it 0.66 each on average; B3's p orbital along the axis of Vzz holds 0.99 electrons, and the two across it 0.66 each on average. These counts move charge from anions to cations, so they compare only between sites with like neighbours, and to about 0.03 electron. In our tests such counts followed large changes of a gradient, but not always those of about 10%."]}, "run_times": {"this_property": ["r²SCAN+rVV10 single point with electric field gradients (52 atoms, 75 k-points): 11 s on 16 vCPUs (AMD EPYC).", "r²SCAN+rVV10 single point (52 atoms, 75 k-points): 18 s on 16 vCPUs (AMD EPYC).", "Together these used 7.7 vCPU-minutes."]}}